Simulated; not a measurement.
{"formula": "Fe2B2O5", "space_group": "P-1", "property": "the gap and the moments in a hybrid functional", "method": {"name": "a hybrid functional, starting from the crystal as relaxed in r²SCAN+U (U = 2.5 eV on Fe)", "program": "dft", "settings": {"hybrid": "r2SCANh"}, "run_in": "r²SCANh", "as_run": ["The DFT code calculated the crystal as relaxed in r²SCAN+U, with no atom moved and in its magnetic order, in r²SCANh, which has 10% exact exchange at every range, with the rest of exchange and correlation from r²SCAN."], "in_general": "Bands and any moments are made self-consistent in the hybrid from the ground state's magnetic order, with atoms held and without spin–orbit coupling. The less a crystal screens, the more exact exchange it needs. In our tests against 125 nonmagnetic solids' measured gaps, HSE06 was mostly nearer where PBE0 gave under 5 eV, which averaged 0.5 too wide. PBE0 was nearer above. Beyond 6.5 eV both fell short. The DFT code gives the levels and the moments, and our own scripts find the band edges among them.", "caveats": ["Those differ slightly, which adds to the error of any difference between the runs, and can by itself fail a check."]}, "notes": ["The DFT code calculated the crystal as relaxed in r²SCAN+U, with no atom moved and in its magnetic order, in r²SCANh, which has 10% exact exchange at every range, with the rest of exchange and correlation from r²SCAN."], "values": {"band_gap_by_r²SCANh_in_eV": 2.48}, "structure": {"cell": {"a": 3.265, "b": 6.134, "c": 9.395, "alpha": 104.11, "beta": 90.67, "gamma": 91.83}, "sites": [["Fe", "2i", 0.2373, 0.3636, 0.101], ["Fe", "2i", 0.2652, 0.7908, 0.6373], ["B", "2i", 0.3038, 0.3204, 0.6454], ["B", "2i", 0.3349, 0.8748, 0.1692], ["O", "2i", 0.2139, 0.0866, 0.1792], ["O", "2i", 0.2355, 0.2728, 0.4994], ["O", "2i", 0.2556, 0.5255, 0.7387], ["O", "2i", 0.262, 0.6904, 0.0571], ["O", "2i", 0.4408, 0.1419, 0.7032]], "relaxed_in": "r²SCAN+U (U = 2.5 eV on Fe)", "starting_structure": "a calculated one from the Materials Project"}, "notes_on_the_results": {"notes": ["Band gap (r²SCANh): 2.48 eV, direct. That is in the zone of the magnetic cell, which is twice as large as the crystal's primitive cell and folds its bands. r²SCAN+U's own gap is 2.87 eV, and its least direct gap is 3.00 eV.", "Moments in r²SCANh: Fe1 3.43 (3.43 before), Fe2 3.43 (3.43 before) μB, with a net moment of 0.00 μB per formula unit."]}, "run_times": {"this_calculation": ["r²SCANh single point with band energies (36 atoms, 20 k-points, bands at 6 k-points, spin-polarised): 3.2 min on 16 vCPUs (Intel Xeon).", "PBEsol+U single point, 2 runs (36 atoms, 12 k-points, spin-polarised): 14 to 17 s each on 4 vCPUs (AMD EPYC).", "PBEsol+U search for the lowest filling of the orbitals (36 atoms, 12 k-points, spin-polarised, light settings): 77 s on 4 vCPUs (AMD EPYC).", "r²SCANh single point with band energies (36 atoms, 20 k-points, bands at 6 k-points, spin-polarised): 13 min on 16 vCPUs (AMD EPYC).", "Together these used 4.6 vCPU-hours."]}}